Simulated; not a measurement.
{"formula": "Cu(HSeO3)2", "space_group": "P2_1/c", "property": "lattice thermal conductivity", "of": {"temperature_K": 300}, "method": {"name": "the phonons' Boltzmann equation with three-phonon, four-phonon and isotope scattering but none by spins, and wave-like tunnelling between branches, on forces from r²SCAN+rVV10", "program": "The DFT code, and phono3py 4.13, with our own scripts for the force constants, the four-phonon rates and the isotopes' scattering", "known_error": "In our test of r²SCAN near 300 K on 44 crystals that are bonded in three dimensions, it lay typically 13% above single crystals' measured values and 50% above polycrystals', and one in ten was off by a factor of 2. None of those was a metal or a magnet, or held hydrogen. Our first tests had four-phonon rates from the quartic constants alone. With this record's method, on r²SCAN's or r²SCAN+rVV10's forces from the DFT code, 68 crystals' conductivities near 300 K lay a median of 12% above their measured values, and missed them by a factor of 1.3 on average. Most of those have no molecular ion."}, "notes": ["The crystal is taken as perfectly ordered, and any mixing of its elements on one kind of site, as in a solid solution, would usually lower the conductivity, and greatly if their masses differ widely.", "The conductivity is a mean over directions, for the perfect lattice as it is at 0 K, whether or not that survives to this temperature.", "The force constants were fitted to the forces in 36 randomly displaced supercells, with Born charges found by perturbation theory with PBEsol+U, on the crystal as relaxed in that, with a U of 7 eV on Cu.", "The forces are those of the antiferromagnetic state that was calculated, at 0 K. Heat that the spins carry is left out, and so is their scattering of phonons. That scattering would lower the lattice's part, above all where the spins are disordered. In our test at 300 K, MnF₂, MnO and MnTe, and NiO and Fe₂O₃ with a U, came out at 0.7 to 1.4 times their measured conductivities, but Cr₂O₃ at 3.4 times.", "The strongest bonds set the cubic forces' share, which says little of a loosely held atom.", "The carriers' medians are weighted by the heat that each mode carries, and that of the free path needn't be the product of the other two. These medians follow whichever modes still carry the heat, so more scattering can raise them.", "The carriers' speed along a direction is only its part that way, and the figures that name no direction are of the mean.", "Branches are counted from the lowest at each wavevector.", "The phonons' mesh has 315 wavevectors, and a listed mode's share of the heat is that of all its equivalent wavevectors together. The modes nearest Γ also stand for the longer waves that the mesh misses, so their shares, and those of the lowest frequencies, depend on the mesh.", "Tunnelling between branches is in the conductivity, and is left out of the shares of the heat and of the medians.", "Hydrogen's zero-point motion is large, and its effect on the force constants is left out. In our test, r²SCAN gave LiH 1.5 times its measured conductivity, and NaH 3 times a pressed pellet's.", "An element's sites are numbered in the order in which the structure lists them.", "The heat capacity and the diffusivity too are the vibrations' alone.", "Wavevectors q are in the reciprocal axes of the conventional cell.", "The remaining notes are on the crystal's structure and ground state.", "Without a U, the gap in r²SCAN+rVV10 of a compound with moments on an open d shell can be several times too narrow.", "r²SCAN+rVV10 can choose the wrong magnetic order, or give one to a crystal that really has none."], "values": {"conductivity_W_per_m_K": 2.4, "conductivity_by_axis_W_per_m_K": {"a": 2.1, "b": 3.1, "c": 1.3}, "principal_conductivities_W_per_m_K": [1.3, 2.9, 3.1], "isotopically_pure_conductivity_W_per_m_K": 2.4, "conductivity_in_100_nm_grains_W_per_m_K": 2.0, "conductivity_by_axis_within_one_100_nm_grain_W_per_m_K": {"a": 1.7, "b": 2.5, "c": 0.95}, "frequency_below_which_heat_is_carried_in_100_nm_grains_cm-1": {"50%": 56, "90%": 232}, "percent_of_heat_by_the_lowest_three_branches_in_100_nm_grains": 56, "lattice_thermal_diffusivity_mm2_per_s": 1.1, "isochoric_heat_capacity_MJ_per_m3_K": 2.23, "heat_carriers": {"median_free_path_nm": 14, "median_speed_km_per_s": 2.0, "median_lifetime_ps": 6.4, "percent_of_heat_capacity_that_carries_half_the_heat": 1.2}, "heat_carriers_along_the_best_direction": {"median_speed_km_per_s": 1.7, "median_lifetime_ps": 6.2, "percent_of_heat_capacity_that_carries_half_the_heat": 0.73}, "heat_carriers_along_the_worst_direction": {"median_speed_km_per_s": 1.4, "median_lifetime_ps": 12, "percent_of_heat_capacity_that_carries_half_the_heat": 0.28}, "frequency_below_which_heat_is_carried_cm-1": {"50%": 44, "90%": 193}, "percent_of_heat_by_frequency_cm-1": {"0 to 50": 54, "50 to 100": 26, "100 to 150": 7, "150 to 200": 4, "200 to 250": 3, "250 to 300": 2, "300 to 350": 1, "over 350": 4}, "percent_of_heat_by_branch": {"1": 22, "2": 23, "3": 20, "4": 8, "5": 3, "6": 2, "7 to 66": 23}, "modes_that_carry_the_most_heat": [{"branch": 3, "at": "q = (0, 1/7, 0)", "equivalent_wavevectors": 2, "frequency_cm-1": 31, "speed_km_per_s": 4.6, "lifetime_ps": 26, "percent_of_heat": 3.7}, {"branch": 3, "at": "q = (1/9, 0, 0)", "equivalent_wavevectors": 2, "frequency_cm-1": 39, "speed_km_per_s": 4.3, "lifetime_ps": 17, "percent_of_heat": 3.0}, {"branch": 3, "at": "q = (1/9, 1/7, −1/5)", "equivalent_wavevectors": 4, "frequency_cm-1": 41, "speed_km_per_s": 3.9, "lifetime_ps": 10, "percent_of_heat": 2.4}, {"branch": 1, "at": "q = (1/9, 0, −1/5)", "equivalent_wavevectors": 2, "frequency_cm-1": 18, "speed_km_per_s": 2.1, "lifetime_ps": 56, "percent_of_heat": 2.3}, {"branch": 2, "at": "q = (0, 1/7, 0)", "equivalent_wavevectors": 2, "frequency_cm-1": 20, "speed_km_per_s": 3.0, "lifetime_ps": 36, "percent_of_heat": 2.2}, {"branch": 2, "at": "q = (1/9, 0, −1/5)", "equivalent_wavevectors": 2, "frequency_cm-1": 18, "speed_km_per_s": 2.2, "lifetime_ps": 48, "percent_of_heat": 2.1}, {"branch": 1, "at": "q = (1/9, 1/7, 0)", "equivalent_wavevectors": 4, "frequency_cm-1": 20, "speed_km_per_s": 2.0, "lifetime_ps": 35, "percent_of_heat": 2.1}, {"branch": 2, "at": "q = (1/9, 1/7, 0)", "equivalent_wavevectors": 4, "frequency_cm-1": 26, "speed_km_per_s": 2.5, "lifetime_ps": 21, "percent_of_heat": 1.9}], "heat_capacity_weighted_anharmonic_linewidth_percent_of_frequency": 2.6, "cubic_forces_at_classical_thermal_displacements_percent_of_harmonic": 17, "four_phonon_percent_of_heat_carrying_phonons_scattering": 13, "tunnelling_percent_of_conductivity": 13}, "structure": {"cell": {"a": 5.752, "b": 7.302, "c": 8.327, "beta": 130.18}, "sites": [["Cu", "2a", 0, 0, 0], ["H", "4e", 0.0739, 0.0981, 0.6669], ["Se", "4e", 0.3654, 0.6672, 0.2868], ["O", "4e", 0.0806, 0.737, 0.0354], ["O", "4e", 0.1702, 0.0188, 0.7943], ["O", "4e", 0.4186, 0.0508, 0.2487]], "relaxed_in": "r²SCAN+rVV10", "starting_structure": "a calculated one from the Materials Project"}, "ground_state": {"method": "r²SCAN+rVV10", "program": "dft", "energy_above_hull_meV_per_atom": 0, "magnetic_order": "antiferromagnetic"}, "notes_on_the_results": {"notes": ["The isotopes' scattering is by Tamura's formula, with each atom's density of modes from our own sum over 15,151 wavevectors, in place of phono3py's widths.", "The four-phonon rates are our own sum of the golden rule. Beside the quartic constants, their amplitude has the cubic ones in second order, which cancel much of the quartic term where stiff bonds swing.", "Resonances, which the three-phonon rates already count, are subtracted from the four-phonon ones, and a rate that then falls below zero is set to zero.", "The direction of the lowest principal value lies 4° from c.", "The conductivity would be 13% higher without four-phonon scattering, and 1% lower in the relaxation-time approximation.", "Our own correction for the longest sound waves, which phono3py's mesh samples poorly, gives 13% of the conductivity.", "The grains' walls are taken to scatter every phonon. The conductivity in grains includes 0.33 W/(m K) of tunnelling, which was calculated again with the walls' scattering added to the modes' widths. The values by axis within one grain include tunnelling.", "Tunnelling isn't calculated again for the mean values without four-phonon scattering and with one isotope of each element, but is held at 0.33 W/(m K).", "By the fitted force constants, the lowest optical mode at Γ is 59 cm⁻¹, with 38% of its kinetic energy on Cu, 33% on Se and 29% on O (16% on O2); and the lowest mode of the waves that double the cell, at q = (0, 1/2, 1/2), is 40 cm⁻¹, with 45% of its kinetic energy on Se, 28% on O (13% on O2) and 27% on Cu. A mode can be low because its atoms are heavy, so these shares needn't show which atom is held most loosely.", "A separate calculation of its harmonic spectrum, by frozen waves, found no imaginary mode at its own wavevectors."]}, "run_times": {"this_property": ["Drawing of randomly displaced supercells: 4 s on 4 vCPUs (AMD EPYC).", "r²SCAN+rVV10 single point, 40 runs (spin-polarised): from 35 s (132 atoms, 4 k-points) to 2.8 min (220 atoms, 2×2×2 k-mesh) on 16 vCPUs, summing to 52 min.", "PBEsol+U single point, 2 runs (44 atoms, 16 k-points, spin-polarised): 32 to 37 s each on 4 vCPUs (AMD EPYC).", "PBEsol+U search for the lowest filling of the orbitals (44 atoms, 6 k-points, spin-polarised, light settings): 37 s on 4 vCPUs (AMD EPYC).", "PBEsol+U relaxation, 2 runs (44 atoms, spin-polarised): 35 s (16 k-points, 9 steps) and 37 s (80 k-points, 2 steps) on 16 vCPUs (AMD EPYC).", "PBEsol+U single point with band energies, 2 runs (44 atoms, 80 k-points, spin-polarised): 47 s (bands at 35 k-points) and 51 s (bands at 70 k-points) on 16 vCPUs (AMD EPYC).", "PBEsol+U DFPT permittivity and Born charges with their ground state (44 atoms, 36 k-points, further k-points of its own for the field's response, spin-polarised): 96 s on 16 vCPUs (AMD EPYC).", "phono3py and our own script, phonon Boltzmann transport with three-phonon scattering and randomly sampled four-phonon processes, after a fit of force constants to given forces (22 atoms, 315 three-phonon q-points): 23 min on 16 vCPUs (AMD EPYC).", "Together these used 21 vCPU-hours."]}}